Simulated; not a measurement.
{"material": "ZrO2 with La on 6.25% of the cation sites and compensating vacancies on 1.56% of the O sites, as a (111) film at 0% biaxial strain", "series": ["Fluorite oxides with 2 La on cation sites and 1 anion vacancy, in a cell of 32 formula units, as a (111) film at 0% strain: the host changes", "ZrO2 with 2 X on cation sites and 1 anion vacancy, in a cell of 32 formula units, as a (111) film at 0% strain: the element X changes", "ZrO2 with 2n La on cation sites and n anion vacancies, in a cell of 32 formula units, as a (111) film at 0% strain: the number n changes", "ZrO2 with 2 La on cation sites and 1 anion vacancy, in a cell of 32 formula units, as a (111) film: the strain changes"], "method": "Plane-wave PAW DFT in our DFT code, with static nuclei, in a neutral periodic cell of 32 formula units, Zr30La2O63. Structures were searched with the learned potential PET-MAD, which also proposed the steps, and relaxed on r²SCAN+rVV10's forces at the k-point (¼, ¼, ¼). Values in r²SCAN, PBEsol and LDA are each relaxed again in that functional, on its own lattice, and HSE06's are single points on the r²SCAN+rVV10 structures. Energies, gaps and charges are taken on four k-points that include Γ, after a search for lower electronic states, which also tries spin in the main method, and in the others if the gap is narrow. A gap is between the last filled and the first empty level there, a defect's included. The smooth cutoff is centred at 570 eV, or 510 eV in HSE06. The film is a bulk cell with no surfaces, whose plane is held at this strain from the same composition's stress-free polar phase (positive is tensile). It can stretch and shear out of that plane. The polar phase's long axis is a, its polar and spacer layers alternate along b, and its polar axis is c. Space groups are those of the pure oxides. The starting state was tested for a plateau by relaxing its atoms further, towards 0.001 eV/Å, and then its cell if they moved, and any fall of over 0.5 meV per formula unit was kept. The reversed states and any minimum on a route weren't tested so. The cations are in one fixed quasi-random arrangement. Coordinations are Hoppe's effective ones, with their weighted bond lengths. The dopants' and vacancies' sites aren't searched again in the reversed state, so it can differ in energy. Uniform reversal is a climbing elastic band on which the rows of anions along c are held in step, as is the ions' net shift along a and b. The atoms are otherwise free. A barrier is its top over the starting state. That top wasn't tested for a second unstable direction, so a lower way may lie beside it. The polarisation is half the charge that a reversal moves along c, by Berry phases. Those phases, and the images' and the reversed state's energies, are at (¼, ¼, ¼). The steepest slope is the field along c at which the band's own path would run downhill throughout. Nothing is relaxed in a field, so it only estimates the intrinsic coercive field. Real films switch by nuclei and moving walls, at lower fields. The free path holds no atoms, and its barrier depends on the cell's size. It was searched with PET-MAD, on which its way between the saddles rests. The other methods have only the saddle that is highest in the main one.", "known_errors": ["The checks against measurements give mean differences, for r²SCAN+rVV10 unless another method is named. Our marks were set beforehand. A value's is in brackets, and changes between compositions or stresses have to be within 50% of their size, with 80% going the right way.", "The polarisation by the tetragonal route, against spontaneous ones inferred from Y-doped HfO2 films: 12% off on 3 values (mark 20%). This met our marks.", "That polarisation, against √3 times the remanent one of (111) HfO2 films with Ce, Y or Zr: 2.1 times as large on 5 values (mark 20%); the changes are 46% off; 2 of 2 go the right way. This missed our marks. A remanent value counts only the part of a film that is polar and switches.", "The steepest slope of a uniform reversal's energy against its polarisation, on the route where it's least, against the coercive fields along c of (111) HfO2 films with Ce, Y or Zr: 7.7 times as large on 5 values (mark 50%). This missed our marks. Films switch by nuclei and moving walls.", "Barriers have no measured values. Other dopants weren't checked, nor the effects of vacancies or strain.", "VASP's r²SCAN+rVV10 differs by 4% on 22 barriers (of 74 meV per formula unit on average).", "In undoped crystals, on 24 barriers (of 106 meV per formula unit on average), the differences from the RPA are 5% for r²SCAN+rVV10, 7% for r²SCAN, 5% for PBEsol, 9% for LDA and 12% for HSE06.", "The free path is searched twice, the second time harder, and the lower sound one is kept. ", "Our DFT code warns that the Berry phases' mesh is coarse, but 2×2×4 k-points changed 15 polarisations by 0.3% at most.", "Another quasi-random arrangement of the dopants changed 48 uniform barriers by 11% on average, and 37 meV per formula unit at most."], "doubts": ["Some of these results are doubtful; see the notes after them."], "starting_state": {"r²SCAN+rVV10": {"a_b_c_A": [5.297, 5.088, 5.134], "volume_per_cation_site_A3": 34.59, "by_element": {"La": {"coordination": 6.6, "bond_A": 2.396, "bader_charge_e": 2.14}, "Zr": {"coordination": 6.6, "bond_A": 2.144, "bader_charge_e": 2.68}, "O": {"coordination": 3.3, "bond_A": 2.149, "bader_charge_e": -1.35}}, "mean_anion_shifts_from_fluorite_A": {"tetragonal_along_a": 0.352, "polar_along_c": 0.274, "antipolar_along_c": 0.27}, "mean_stress_in_the_plane_GPa": 0.1}, "gap_eV": {"r²SCAN+rVV10": 3.84, "HSE06": 4.91}}, "uniform_reversal": {"by the tetragonal structure": {"motion": "The threefold oxygens go back through their fluorite sites, and the same layers end polar.", "barrier_meV_per_formula_unit": {"r²SCAN+rVV10": 48.9, "r²SCAN": 50.2, "PBEsol": 44.9, "LDA": 42.4, "HSE06": 45.3}, "polarisation_uC_per_cm2": {"r²SCAN+rVV10": 45.8, "r²SCAN": 44.0, "PBEsol": 46.6, "LDA": 46.4}, "steepest_slope_as_a_field_there_and_back_MV_per_cm": {"r²SCAN+rVV10": [8.6, 3.2], "r²SCAN": [6.2, 4.2], "PBEsol": [8.8, 3.4], "LDA": [17.0, 6.0]}, "reversed_state's_energy_meV_per_formula_unit": {"r²SCAN+rVV10": 40.9, "r²SCAN": 39.1, "PBEsol": 36.1, "LDA": 36.4}, "r²SCAN+rVV10": {"tetragonal_minimum": "yes", "polarisation_normal_to_the_film_uC_per_cm2": 26.6, "anions'_mean_travel_against_the_cations_A": 0.51, "effective_charge_of_an_anion_over_that_travel_e": -1.97, "images": {"charge_switched_uC_per_cm2": [0.0, 6.0, 12.5, 20.2, 28.2, 37.0, 46.7, 54.0, 61.0, 68.2, 74.1, 83.9, 91.5], "energy_meV_per_formula_unit": [0.0, 5.1, 14.4, 22.6, 25.4, 22.3, 18.6, 24.3, 36.9, 46.2, 48.9, 44.3, 40.9], "largest_force_left_eV_per_A": 0.06}}, "top": {"r²SCAN+rVV10": {"a_b_c_A": [5.294, 5.112, 5.119], "angles_deg": [89.8, 90.2, 89.8], "volume_per_cation_site_A3": 34.63, "by_element": {"La": {"coordination": 6.9, "bond_A": 2.381, "bader_charge_e": 2.14}, "Zr": {"coordination": 6.3, "bond_A": 2.138, "bader_charge_e": 2.69}, "O": {"coordination": 3.2, "bond_A": 2.147, "bader_charge_e": -1.35}}, "mean_anion_shifts_from_fluorite_A": {"tetragonal_along_a": 0.304, "polar_along_c": -0.134, "antipolar_along_c": -0.111}, "mean_stress_in_the_plane_GPa": -0.6}, "gap_eV": {"r²SCAN+rVV10": 3.85, "HSE06": 4.93}}}, "with the layers changing roles": {"motion": "The spacer layers turn polar as the polar ones turn into spacers. Halfway is the Pbcn structure, or the tetragonal one where the antipolar shift vanishes.", "barrier_meV_per_formula_unit": {"r²SCAN+rVV10": 36.6, "r²SCAN": 34.2, "PBEsol": 33.5, "HSE06": 34.0}, "polarisation_uC_per_cm2": {"r²SCAN+rVV10": 45.4, "r²SCAN": 42.7, "PBEsol": 45.8}, "steepest_slope_as_a_field_there_and_back_MV_per_cm": {"r²SCAN+rVV10": [8.4, 2.4], "r²SCAN": [7.9, 2.7], "PBEsol": [7.8, 2.3]}, "reversed_state's_energy_meV_per_formula_unit": {"r²SCAN+rVV10": 27.2, "r²SCAN": 24.9, "PBEsol": 25.0}, "antipolar_shift_near_halfway_A": {"r²SCAN+rVV10": 0.04, "r²SCAN": 0.04, "PBEsol": 0.04}, "r²SCAN+rVV10": {"polarisation_normal_to_the_film_uC_per_cm2": 26.4, "anions'_mean_travel_against_the_cations_A": 0.507, "effective_charge_of_an_anion_over_that_travel_e": -1.97, "images": {"charge_switched_uC_per_cm2": [0.0, 3.1, 6.1, 9.2, 12.1, 15.4, 18.9, 22.5, 26.3, 31.2, 34.3, 39.1, 43.9, 48.8, 53.7, 58.3, 61.9, 66.1, 69.6, 73.0, 76.3, 79.5, 82.7, 85.5, 88.2, 90.9], "energy_meV_per_formula_unit": [0.0, 1.3, 4.7, 9.4, 14.6, 20.3, 25.5, 29.5, 32.1, 33.5, 33.4, 32.5, 31.2, 30.5, 31.7, 33.9, 35.9, 36.6, 36.3, 35.1, 33.5, 32.1, 30.4, 29.1, 27.8, 27.2], "largest_force_left_eV_per_A": 0.08}}, "top": {"r²SCAN+rVV10": {"a_b_c_A": [5.264, 5.124, 5.12], "angles_deg": [89.7, 90.5, 90.0], "volume_per_cation_site_A3": 34.52, "by_element": {"La": {"coordination": 7.1, "bond_A": 2.394, "bader_charge_e": 2.14}, "Zr": {"coordination": 6.3, "bond_A": 2.138, "bader_charge_e": 2.69}, "O": {"coordination": 3.2, "bond_A": 2.146, "bader_charge_e": -1.35}}, "mean_anion_shifts_from_fluorite_A": {"tetragonal_along_a": 0.293, "polar_along_c": -0.089, "antipolar_along_c": 0.105}, "mean_stress_in_the_plane_GPa": -1.0}, "gap_eV": {"r²SCAN+rVV10": 4.02, "HSE06": 5.1}}}, "across the cation planes": {"motion": "The threefold oxygens go on through a plane of cations, by the Pbcm structure. That moves charge the opposite way to the other two routes.", "barrier_meV_per_formula_unit": {"r²SCAN+rVV10": 124.5, "r²SCAN": 135.0, "PBEsol": 126.8, "LDA": 125.9, "HSE06": 152.5}, "polarisation_uC_per_cm2": {"r²SCAN+rVV10": 65.3, "r²SCAN": 66.8, "PBEsol": 65.7, "LDA": 65.7}, "steepest_slope_as_a_field_there_and_back_MV_per_cm": {"r²SCAN+rVV10": [14.8, 13.8], "r²SCAN": [15.2, 14.5], "PBEsol": [15.2, 14.4], "LDA": [16.0, 14.8]}, "reversed_state's_energy_meV_per_formula_unit": {"r²SCAN+rVV10": 5.2, "r²SCAN": 5.5, "PBEsol": 4.6, "LDA": 4.3}, "r²SCAN+rVV10": {"polarisation_normal_to_the_film_uC_per_cm2": 38.0, "anions'_mean_travel_against_the_cations_A": 0.708, "effective_charge_of_an_anion_over_that_travel_e": -2.02, "images": {"charge_switched_uC_per_cm2": [0.0, 7.3, 17.1, 29.3, 45.4, 64.5, 82.6, 98.7, 112.4, 123.0, 130.7], "energy_meV_per_formula_unit": [0.0, 6.4, 32.5, 70.0, 107.4, 124.4, 111.0, 77.4, 37.5, 12.1, 5.2], "largest_force_left_eV_per_A": 0.03}}, "top": {"r²SCAN+rVV10": {"a_b_c_A": [5.332, 5.032, 5.073], "angles_deg": [91.3, 90.2, 90.2], "volume_per_cation_site_A3": 34.02, "by_element": {"La": {"coordination": 6.6, "bond_A": 2.418, "bader_charge_e": 2.14}, "Zr": {"coordination": 6.1, "bond_A": 2.13, "bader_charge_e": 2.67}, "O": {"coordination": 3.0, "bond_A": 2.126, "bader_charge_e": -1.34}}, "mean_anion_shifts_from_fluorite_A": {"tetragonal_along_a": 0.354, "polar_along_c": 0.617, "antipolar_along_c": 0.615}, "mean_stress_in_the_plane_GPa": 1.2}, "gap_eV": {"r²SCAN+rVV10": 3.83, "HSE06": 4.87}}}}, "easiest_uniform_route": {"r²SCAN+rVV10": "with the layers changing roles", "r²SCAN": "with the layers changing roles", "PBEsol": "with the layers changing roles", "HSE06": "with the layers changing roles"}, "lowest_free_path_found": {"search": "PET-MAD relaxed 14 paths, towards 3 reversed states. The one that was kept, by its r²SCAN+rVV10 top, began as the route with the layers changing roles, taken as a moving front. It has 2 high summits in PET-MAD, of which r²SCAN+rVV10 refined 1.", "barrier_meV_per_formula_unit": {"r²SCAN+rVV10": 29.5, "r²SCAN": 27.9, "PBEsol": 26.5, "LDA": 23.7, "HSE06": 25.7}, "r²SCAN+rVV10": {"barrier_eV_per_cell": 0.94, "barrier_over_the_lowest_uniform_one": 0.81, "rows_of_oxygen_at_the_top": {"under a fifth of the way": 0, "on their way": 9, "over four fifths of the way": 7}}, "top": {"r²SCAN+rVV10": {"a_b_c_A": [5.261, 5.126, 5.121], "angles_deg": [89.7, 90.5, 90.0], "volume_per_cation_site_A3": 34.52, "by_element": {"La": {"coordination": 7.1, "bond_A": 2.404, "bader_charge_e": 2.14}, "Zr": {"coordination": 6.4, "bond_A": 2.138, "bader_charge_e": 2.69}, "O": {"coordination": 3.2, "bond_A": 2.146, "bader_charge_e": -1.35}}, "mean_anion_shifts_from_fluorite_A": {"tetragonal_along_a": 0.3, "polar_along_c": -0.108, "antipolar_along_c": 0.133}, "mean_stress_in_the_plane_GPa": -1.3}, "gap_eV": {"r²SCAN+rVV10": 4.08, "HSE06": 5.17}}}, "changes": {"from": "ZrO2 with La on 6.25% of the cation sites and compensating vacancies on 1.56% of the O sites, stress-free", "the barrier to uniform reversal by the tetragonal structure, in meV per formula unit": {"r²SCAN+rVV10": 1.8, "r²SCAN": 2.5, "PBEsol": 1.9, "HSE06": 0.9, "methods_agree_on_the_sign": "too close to tell"}, "the barrier to uniform reversal with the layers changing roles, in meV per formula unit": {"r²SCAN+rVV10": -0.3, "r²SCAN": -0.4, "PBEsol": -0.6, "HSE06": -0.6, "methods_agree_on_the_sign": "too close to tell among these, but there is no value in LDA", "note": "The other case's record lists a doubt on this."}, "the barrier to uniform reversal across the cation planes, in meV per formula unit": {"r²SCAN+rVV10": 0.8, "r²SCAN": 0.5, "PBEsol": 0.4, "LDA": 1.4, "HSE06": -0.1, "methods_agree_on_the_sign": "too close to tell"}, "the barrier on the lowest free path found, in meV per formula unit": {"r²SCAN+rVV10": -1.1, "r²SCAN": -1.2, "PBEsol": -1.6, "LDA": -1.6, "HSE06": -1.6, "methods_agree_on_the_sign": "too close to tell"}, "the polarisation that reverses by the tetragonal structure, in μC/cm²": {"r²SCAN+rVV10": 0.4, "r²SCAN": 0.3, "PBEsol": 0.4, "LDA": 1.1, "methods_agree_on_the_sign": "too close to tell"}, "the polarisation that reverses across the cation planes, in μC/cm²": {"r²SCAN+rVV10": -0.1, "r²SCAN": 0.0, "PBEsol": 0.0, "LDA": 0.0, "methods_agree_on_the_sign": "too close to tell"}}, "r²SCAN+rVV10_structure_at_the_top_with_the_layers_changing_roles": {"cell_A": [[10.528, 0.074, -0.019], [-0.073, 10.247, -0.019], [-0.073, 0.074, 10.239]], "fractional_positions": {"La": "0.9985 0.9945 0.0269; 0.2511 0.4962 0.2635", "Zr": "0.0050 0.9994 0.5238; 0.9898 0.2533 0.2796; 0.9955 0.2586 0.7750; 0.9996 0.5040 0.0173; 0.0132 0.4923 0.5231; 0.9884 0.7513 0.2777; 0.9949 0.7499 0.7662; 0.2398 0.9971 0.2846; 0.2422 0.9911 0.7710; 0.2406 0.2308 0.0019; 0.2643 0.2558 0.5274; 0.2419 0.4991 0.7806; 0.2600 0.7638 0.0316; 0.2613 0.7528 0.5247; 0.5003 0.0138 0.0269; 0.5116 0.9998 0.5300; 0.5014 0.2453 0.2809; 0.4934 0.2620 0.7807; 0.5053 0.5228 0.0080; 0.5088 0.5013 0.5257; 0.4974 0.7635 0.2793; 0.4904 0.7646 0.7774; 0.7435 0.0045 0.2726; 0.7470 0.9917 0.7738; 0.7533 0.2461 0.0148; 0.7589 0.2526 0.5266; 0.7339 0.5021 0.2720; 0.7470 0.4955 0.7715; 0.7548 0.7500 0.0154; 0.7594 0.7516 0.5197", "O": "0.1591 0.1194 0.1410; 0.0853 0.1082 0.3766; 0.1708 0.1096 0.6239; 0.1130 0.1272 0.8776; 0.0865 0.3648 0.1432; 0.1397 0.3574 0.4076; 0.1092 0.3695 0.6533; 0.1415 0.3724 0.8996; 0.1568 0.6097 0.0971; 0.0892 0.6165 0.3835; 0.1698 0.6130 0.6286; 0.0837 0.6029 0.8608; 0.1180 0.8520 0.1614; 0.1477 0.8716 0.4077; 0.1034 0.8716 0.6497; 0.1472 0.8594 0.8905; 0.4006 0.1728 0.1213; 0.3428 0.1412 0.3789; 0.4225 0.1445 0.6310; 0.3529 0.1281 0.8767; 0.4036 0.3772 0.4018; 0.3574 0.3878 0.6528; 0.3865 0.3811 0.9129; 0.4072 0.6499 0.1297; 0.3498 0.6527 0.3850; 0.4216 0.6433 0.6313; 0.3498 0.6356 0.8832; 0.3548 0.9039 0.1474; 0.3996 0.8923 0.3998; 0.3578 0.8849 0.6501; 0.3931 0.8847 0.9028; 0.6417 0.1365 0.1440; 0.5968 0.1106 0.3880; 0.6689 0.1095 0.6320; 0.6012 0.1337 0.8908; 0.5418 0.4004 0.1577; 0.6507 0.3627 0.3905; 0.6060 0.3647 0.6449; 0.6390 0.3842 0.8995; 0.6542 0.6248 0.1283; 0.5888 0.6148 0.3794; 0.6706 0.6047 0.6222; 0.6047 0.6343 0.8764; 0.5958 0.8892 0.1519; 0.6484 0.8682 0.3970; 0.6076 0.8660 0.6499; 0.6384 0.8853 0.9041; 0.8824 0.1423 0.1492; 0.8426 0.1313 0.3951; 0.9187 0.1395 0.6361; 0.8479 0.1281 0.8841; 0.8239 0.3875 0.1420; 0.8951 0.3838 0.3997; 0.8591 0.3818 0.6513; 0.8914 0.3700 0.9008; 0.9097 0.6412 0.1265; 0.8352 0.6394 0.3717; 0.9162 0.6390 0.6201; 0.8461 0.6205 0.8852; 0.8407 0.8738 0.1543; 0.8980 0.8807 0.3986; 0.8538 0.8842 0.6422; 0.8813 0.8619 0.8855"}}, "notes_on_the_results": {"doubts": ["In LDA, the reversed state of the route with the layers changing roles distorted past our own limits for counting it as that phase, or changed its variant. It ended 0.31 Å rms from the pure polar phase, with 4 atoms over 0.7 Å from its sites, and 47% of the way to the tetragonal phase."]}, "run_times": ["tighter r²SCAN+rVV10 relaxations of the phases in our DFT code, 6 runs (95 atoms): 47 to 85 s each on 8 vCPUs (AMD EPYC, AMD EPYC 9755, Intel Xeon 6975P-C).", "one route's r²SCAN+rVV10 relaxations and elastic bands in our DFT code, with starts and steps from PET-MAD, 3 runs (95 atoms): 779 to 1,982 s each on 8 vCPUs (AMD EPYC 9755).", "a search for paths with PET-MAD, and its r²SCAN+rVV10 saddles in our DFT code, 2 runs (95 atoms): 1,128 to 1,276 s each on 16 vCPUs (Intel Xeon 6975P-C).", "r²SCAN+rVV10 single points in our DFT code, with a search for lower electronic states and Bader charges (95 atoms): 1,367 s on 8 vCPUs (AMD EPYC 9755).", "the phases, bands and saddle relaxed again in r²SCAN, in our DFT code, with steps from PET-MAD (95 atoms): 1,985 s on 8 vCPUs (AMD EPYC 9755).", "tighter r²SCAN relaxations of the phases in our DFT code (95 atoms): 310 s on 8 vCPUs (AMD EPYC 9755).", "r²SCAN single points in our DFT code, with a search for lower electronic states (95 atoms): 685 s on 8 vCPUs (AMD EPYC 9755).", "the phases, bands and saddle relaxed again in PBEsol, in our DFT code, with steps from PET-MAD (95 atoms): 3,221 s on 8 vCPUs (Intel Xeon Platinum 8488C).", "tighter PBEsol relaxations of the phases in our DFT code (95 atoms): 230 s on 8 vCPUs (AMD EPYC 9755).", "PBEsol single points in our DFT code, with a search for lower electronic states (95 atoms): 169 s on 8 vCPUs (AMD EPYC 9755).", "the phases, bands and saddle relaxed again in LDA, in our DFT code, with steps from PET-MAD (95 atoms): 1,301 s on 8 vCPUs (AMD EPYC 9755).", "tighter LDA relaxations of the phases in our DFT code (95 atoms): 146 s on 8 vCPUs (AMD EPYC 9755).", "LDA single points in our DFT code, with a search for lower electronic states (95 atoms): 169 s on 8 vCPUs (AMD EPYC 9755).", "HSE06 single points in our DFT code, with a search for lower electronic states, 2 runs (95 atoms): 12 to 63 s each on one H100.", "r²SCAN+rVV10 single points in our DFT code, with a search for lower electronic states and Berry phases (95 atoms): 2,837 s on 8 vCPUs (AMD EPYC 9755).", "r²SCAN single points in our DFT code, with a search for lower electronic states and Berry phases (95 atoms): 2,748 s on 8 vCPUs (AMD EPYC 9755).", "PBEsol single points in our DFT code, with a search for lower electronic states and Berry phases (95 atoms): 822 s on 8 vCPUs (AMD EPYC 9755).", "LDA single points in our DFT code, with a search for lower electronic states and Berry phases (95 atoms): 323 s on 8 vCPUs (AMD EPYC 9755)."]}